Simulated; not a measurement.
{"formula": "Ce2O2IBr", "space_group": "P4mm", "property": "band gap", "method": {"name": "HSE06, without phonons or spin–orbit coupling", "program": "dft", "known_error": "We have no test on such magnets, and in our tests on 44 magnetic insulators of 3d metals HSE06 missed the measured gap by 0.7 eV on average."}, "notes": ["Spin–orbit coupling, which is left out, may narrow this gap.", "In our tests on 207 iodides, it took 0.2 eV off the gap in the median, and up to 0.5.", "The remaining notes are on the crystal's structure and ground state.", "r²SCAN+U can choose the wrong magnetic order, or give one to a crystal that really has none."], "caution": "The crystal's structure or ground state is in some doubt; see the notes after the results.", "values": {"band_gap_eV": 3.35, "gap_type": "direct", "valence_top_at": "Γ", "conduction_bottom_at": "Γ", "least_direct_gap_eV": 3.35, "band_gap_with_spin_orbit_eV": null, "sizes_of_the_largest_moments_within_atomic_spheres_μB": {"Ce": 0.94}}, "structure": {"cell": {"a": 4.09, "c": 8.877}, "sites": [["Ce", "1a", 0, 0, 0], ["Ce", "1b", 0.5, 0.5, 0.2677], ["O", "2c", 0.5, 0, 0.135], ["I", "1a", 0, 0, 0.4824], ["Br", "1b", 0.5, 0.5, 0.823]], "relaxed_in": "r²SCAN+U (U = 1 eV on Ce)", "starting_structure": "a calculated one from the Open Quantum Materials Database"}, "ground_state": {"method": "r²SCAN+U", "program": "dft", "energy_above_hull_meV_per_atom": 5, "band_gap_eV": 1.36, "band_gap_with_spin_orbit_eV": 1.34, "magnetic_order": "ferromagnetic", "kind_of_order_is_decided_in_this_method": false}, "notes_on_the_results": {"notes": ["Both edges belong to the majority spin.", "HSE06 was started in more than one way, since it can stay in whichever state of an open shell it begins with.", "The run that is given began from a filling of the orbitals that a search in PBEsol+U had found, with a U on the d or f orbitals in its semilocal first stage alone.", "It ends 14 meV per atom below the state that HSE06 reaches from r²SCAN+U's moments alone, on the same structure.", "HSE06 with spin–orbit coupling isn't set up here for magnets. The change that the coupling makes in r²SCAN+U would leave a gap of 3.33 eV, but what it does to this partly filled shell there needn't hold in HSE06.", "The remaining notes are on the crystal's structure and ground state.", "The crystal's relaxation moved far from the starting structure.", "The magnetic order is undecided, since the lowest states are too close to rank with confidence.", "An order of the f orbitals strains the crystal by up to 0.3% and shifts atoms by up to 0.02 Å, which is averaged out in the structure that is given."]}, "run_times": {"this_property": ["HSE06 single point with band energies, 2 runs (6 atoms, 75 k-points, bands at 7 k-points, spin-polarised): 2.6 to 3.6 min each on 16 vCPUs (Intel Xeon).", "PBEsol+U single point (6 atoms, 18 k-points, spin-polarised): 45 s on 4 vCPUs (Intel Xeon).", "PBEsol+U single point (6 atoms, 18 k-points, spin-polarised): 4 s on 16 vCPUs (Intel Xeon).", "PBEsol+U search for the lowest filling of the orbitals (6 atoms, 18 k-points, spin-polarised, light settings): 41 s on 4 vCPUs (Intel Xeon).", "Together these used 1.8 vCPU-hours."]}}